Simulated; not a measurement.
{"material": "amorphous Sb₁₁Se₈₉", "nominal_atomic_percent": {"Sb": 11.0, "Se": 89.0}, "how_its_cells_were_made": "A learned potential (a NEP) cooled 6 melts of about 100 atoms (starting temperature 1200 K) at 0.7 K/ps, under 0.3 GPa, and another, PET-MAD, annealed them. VASP, in r²SCAN+rVV10 without spin, then relaxed each glass's atoms and volume at 0 K. The melts were cooled under a load, which was chosen to bring six trial glasses near their measured densities. So fast a quench leaves more disorder than a real glass has, and the composition may really crystallise or unmix.", "cell": "Number 5 of 6. One cell's values scatter about the glass's.", "atoms_in_the_cell": {"Sb": 12, "Se": 91}, "structure": {"method": "A learned potential's quench, last relaxed in r²SCAN+rVV10 by our DFT code.", "cubic_cell_side_angstrom": 14.681, "positions_angstrom": {"Sb": [[5.9, 2.18, 12.03], [13.95, 7.08, 2.8], [5.89, 9.45, 5.25], [9.68, 7.58, 4.33], [2.45, 0.55, 11.46], [5.83, 14.09, 9.39], [13.67, 4.67, 14.24], [11.34, 10.13, 7.29], [11.19, 11.38, 2.88], [10.84, 0.93, 11.54], [10.24, 5.81, 0.98], [2.57, 9.41, 6.69]], "Se": [[3.5, 9.77, 4.31], [7.78, 6.83, 10.25], [9.71, 0.13, 13.79], [6.11, 14.66, 6.81], [10.13, 12.44, 7.15], [2.67, 7.09, 0.81], [5.62, 2.83, 2.08], [0.65, 4.82, 9.24], [0.23, 6.6, 5.19], [8.77, 1.02, 9.86], [4.53, 4.07, 13.16], [8.32, 5.22, 3.44], [11.77, 5.42, 9.63], [3.85, 3.03, 3.6], [10.55, 10.6, 10.25], [0.1, 8.62, 13.17], [2.37, 11.56, 12.76], [6.39, 8.52, 9.38], [10.05, 8.8, 1.42], [10.16, 6.79, 6.83], [12.99, 13.13, 3.73], [9.22, 11.09, 13.4], [11.57, 5.92, 3.38], [14.31, 13.98, 0.16], [13.01, 7.11, 8.42], [9.86, 1.65, 2.85], [4.76, 11.74, 9.32], [13.22, 12.93, 7.27], [1.33, 6.66, 13.43], [10.65, 3.28, 6.07], [10.94, 8.39, 11.09], [2.04, 1.97, 2.53], [1.32, 9.83, 11.57], [5.26, 7.1, 13.04], [11.79, 9.54, 4.66], [8.3, 10.19, 0.66], [11.43, 3.24, 0.45], [0.09, 4.78, 1.93], [9.06, 8.89, 7.39], [1.64, 3.22, 6.18], [13.53, 4.08, 10.59], [12.33, 11.98, 10.95], [5.1, 9.31, 13.6], [0.28, 11.18, 1.45], [1.92, 11.91, 6.91], [6.76, 0.92, 2.88], [14.3, 3.29, 5.02], [12.27, 6.82, 14.28], [9.96, 1.11, 6.55], [13.93, 11.75, 9.24], [6.58, 8.48, 2.93], [4.17, 7.95, 9.9], [12.15, 2.42, 2.56], [0.47, 0.94, 8.68], [12.78, 3.77, 6.86], [2.44, 12.11, 9.2], [0.68, 13.2, 12.76], [6.85, 6.19, 14.63], [7.03, 11.72, 4.59], [2.92, 4.32, 11.4], [10.87, 3.42, 11.99], [6.51, 3.09, 8.32], [0.97, 2.35, 12.75], [7.65, 2.62, 14.02], [1.89, 0.97, 6.81], [5.21, 12.96, 5.5], [0.15, 8.86, 5.95], [0.14, 11.64, 3.74], [0.34, 7.13, 9.64], [7.94, 11.71, 7.68], [6.65, 14.01, 1.16], [7.85, 12.51, 9.94], [3.5, 2.56, 9.95], [12.77, 10.2, 1.16], [10.81, 12.74, 14.04], [2.89, 13.29, 1.27], [4.62, 6.4, 6.45], [3.24, 9.25, 0.6], [10.07, 14.64, 4.38], [13.72, 1.06, 13.39], [6.98, 6.16, 6.75], [4.44, 0.26, 13.12], [8.88, 7.9, 12.06], [3.87, 5.96, 8.64], [6.16, 6.19, 3.2], [5.0, 12.43, 1.78], [8.36, 3.37, 9.78], [2.08, 14.42, 3.18], [13.0, 0.53, 7.81], [7.26, 3.88, 6.22], [8.29, 4.79, 13.31]]}}, "density": {"method": "The volume that VASP's r²SCAN+rVV10 gave after the learned potential's quench.", "known_error": "It was about 4% under the measured density in 32 chalcogenide glasses and films.", "g_per_cm3": 4.54}, "thermal_conductivity": {"method": "Calculated by the harmonic theory of Allen and Feldman, in r²SCAN+rVV10 without spin, by our plane-wave PAW DFT code. That relaxed the cell's atoms again at its volume, to 0.003 eV/Å, and found its force constants by perturbation theory, at 300 eV and Γ. They were interpolated to 4×4×4 wavevectors, with the long-ranged forces of the Born charges. A mode's diffusivity sums its couplings to the others by the heat flux, and we gave that sum's delta function a Gaussian's standard deviation of 0.33 meV, which is four spacings of the lower half of the modes. The modes have Bose–Einstein statistics, and the structure is frozen at every temperature. Anharmonicity, the long free paths of sound waves, any electrons' heat and a film's interfaces are left out.", "known_error": "It usually reads low, and it failed its check on changes. For about 35 chalcogenide glasses and films at room temperature, it gave a median of about 0.75 of the measured value, and 0.6 to 1.15 for eight in ten. Most bulk selenides read about 0.7, as did Ge₂Sb₂Te₅, the best-measured film, while one laboratory's films and two Te-rich glasses mostly read high. It followed the changes among bulk Ge–Ga–Se glasses, but among like tellurides it did worse than assuming none. Other temperatures are unchecked, and many such glasses soften or crystallise below 600 K.", "at_300_k_w_per_m_k": 0.131, "along_x_y_and_z_at_300_k_w_per_m_k": [0.137, 0.142, 0.115], "by_temperature_w_per_m_k": {"100 K": 0.122, "150 K": 0.127, "200 K": 0.129, "250 K": 0.131, "300 K": 0.131, "400 K": 0.132, "500 K": 0.132, "600 K": 0.132}, "notes_on_the_results": {"cautions": ["It had an imaginary mode of 2.8 cm⁻¹ at Γ, and was pushed along that and relaxed again.", "It had an imaginary mode of 4.9 cm⁻¹ at Γ, and was pushed along that and relaxed again."]}}, "run_times": ["r²SCAN+rVV10 relaxation, perturbation theory with a field and Allen–Feldman sums in our DFT code (103 atoms): 10,541 s on 16 vCPUs (AMD EPYC)."]}